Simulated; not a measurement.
{"formula": "Ba2YbBiO6", "space_group": "R-3", "property": "magnetic ground state among collinear orders", "method": {"name": "r²SCAN", "program": "dft", "known_error": "On compounds of Ce, Yb and the actinides in our tests, it told rightly whether a magnet has a net moment or is an antiferromagnet in 29 of 41, and gave moments to 30 of 43 that have no magnetic order."}, "notes": ["The moments are spins alone, and a site's is that within a sphere whose radius is about 0.4 of its atom's shortest bond.", "r²SCAN binds trivalent Yb too weakly, by about 0.6 eV for each Yb atom beyond its usual error, and divalent YbCl₂ by 0.4, in our tests against measurement. It also puts Yb's filled 4f levels too high, which narrows the gap of a compound of divalent Yb or closes it.", "The ground state leaves out spin–orbit coupling, which may narrow or close its gap.", "Beside the open 4f shell of trivalent Ce, Eu or Yb, the gap in r²SCAN usually opens at the 4f levels, and was 4 to 8 times too narrow in our tests on five oxides."], "caution": "Some of these results are doubtful; see the notes after them.", "structure": {"cell": {"a": 6.056, "c": 14.709}, "sites": [["Ba", "6c", 0, 0, 0.2504], ["Yb", "3a", 0, 0, 0], ["Bi", "3b", 0, 0, 0.5], ["O", "18f", 0.0079, 0.4654, 0.2486]], "relaxed_in": "r²SCAN", "starting_structure": "a calculated one from the Materials Project"}, "values": {"magnetic_order": "antiferromagnetic", "kind_of_order_is_decided_in_this_method": true, "net_moment_μB_per_formula_unit": 0.0, "site_moments_μB": {"Yb": [0.93, -0.93]}}, "ground_state": {"method": "r²SCAN", "program": "dft", "energy_above_hull_meV_per_atom": 0}, "notes_on_the_results": {"notes": ["By their coarse meshes of k-points, the list's energies can be several meV off.", "Spins are opposed in 2/3 of the Yb–Yb pairs at 6.02 Å and in 2/3 at 6.06 Å. The spins form alternating (012) layers, 4.3 Å apart. With its spins parallel, the net moment is 1.00 μB per formula unit, which counts the spin outside the spheres too.", "This is the lowest state found from eight collinear starts. The list's distances and energies, per Yb, are from rougher runs with fewer k-points, on the structure relaxed from parallel spins. With the full k-points, and relaxed only where that promised a gain, this state lies 1.1 meV per Yb below parallel spins. Relaxing this order promised next to no gain, so its structure is the one to which the parallel start relaxed. The order that is lowest in the list ends 0.5 meV per Yb above this one. The list leaves out further states, from +1.9 up. In the list, the state at +124 is a metal.", "Its bands and formation energy have no values with spin–orbit coupling, since the run with it ended with other moments than the run without, which may or may not be the coupling's doing.", "The sizes of their spin moments in μB with the coupling, and in brackets without it, are: Yb 0.05 (0.93)."]}}